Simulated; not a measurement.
{"material": "amorphous Y₁O₀.₉₁N₀.₃₉ on 4H-SiC", "family": "amorphous insulators on GaN and silicon carbide", "design": {"channel": "4H-SiC", "host": "Y", "guest": null, "share": 0.5, "nitrogen": 0.3}, "what": "one periodic stack of partly crystallised Y₁O₀.₉₁N₀.₃₉ and 4H-SiC(0001), with two interfaces", "formula": "Y41C120H24N19O45Si120", "method": "Quenched from the melt with the learned potential PET-MAD, and partly relaxed in r²SCAN with the channel's inner planes held. The barriers use this stack's line-up, HSE06 edges for the channel, and dielectric-dependent PBE0 edges for the vibrating glass. The channel is two mirrored halves, whose backs are capped with hydrogen and face each other across a gap.", "check_against_measurements": {"summary": "Barriers for holes were compared with 18 photoemission values from three groups, mostly of simple oxides on GaN. A change of insulator within one group's values was 0.63 eV off, against 1.03 eV for predicting no change, but among the metal oxides alone it was hardly better than predicting no change. Barriers for electrons failed the same check (1.6 eV off, no better than no change), and oxynitrides, the interface's own dipole and the other properties are unchecked.", "properties": {"barrier for holes": {"bar": "missed, with an error in a change of 0.63 eV, where 0.5 was allowed and predicting no change gives 1.03", "least_change_taken_as_resolved": "0.65 eV"}}, "failed": {"barrier for electrons": "an error in a change of 1.63 eV, against a bar of 0.50 and 1.60 for predicting no change"}}, "known_limit": "Against 12 measured cases on GaN and SiC, ten of this method's conduction edges were within about 0.8 eV, as often high as low. MgO's was about 3 eV too low, and that of an oxide of Al and Ti 1.5 eV too high. So a change in the barrier for electrons between insulators was no better than predicting none.", "caveats": ["By our own rule, a cell is partly crystallised if its cations' strongest Bragg peak is over half a perfect crystal's. Glassy ones have 0.15 to 0.4 of it, and some lie between.", "The hybrid's gaps of these glasses can miss those of real films by about 2 eV either way. Silica's is 9.9 eV against a measured 8.9 (Afanas'ev and Stesmans, 2000), and MgO's barriers on GaN are 2.3 eV for holes and 0.1 for electrons, against a measured 1.2 and 2.8 (Supardan and colleagues, 2019)."], "quench_ps": 13.8, "partly_crystallised": true, "strongest_bragg_peak_of_the_cations": 0.502, "barriers_ev": {"electrons": -1.116, "holes": 1.419}, "r2scan_gap_at_one_k_point_ev": 0.776, "largest_force_left_ev_angstrom": 0.048, "structure_from_learned_potential": {"lattice_angstrom": [[9.228, 5.328, 0.0], [-9.228, 5.328, 0.0], [0.0, 0.0, 47.529]], "sites_fractional": [["Si", 0.9955, 0.502, 0.5791], ["Si", 0.1586, 0.8327, 0.5761], ["Si", 0.0004, 0.9982, 0.5764], ["Si", 0.1517, 0.3303, 0.5762], ["Si", 0.3291, 0.6661, 0.569], ["Si", 0.3338, 0.1749, 0.5787], ["Si", 0.4961, 0.4981, 0.5766], ["Si", 0.6646, 0.838, 0.5794], ["Si", 0.4841, 0.9963, 0.5771], ["Si", 0.6682, 0.3295, 0.5789], ["Si", 0.8216, 0.6635, 0.5771], ["Si", 0.8269, 0.1592, 0.5777], ["C", 0.1629, 0.667, 0.5633], ["C", 0.3241, 0.0021, 0.5634], ["C", 0.1649, 0.1694, 0.5637], ["C", 0.3266, 0.4964, 0.5636], ["C", 0.4966, 0.8345, 0.5638], ["C", 0.5017, 0.3347, 0.5641], ["C", 0.6586, 0.6681, 0.5639], ["C", 0.8319, 0.9977, 0.5638], ["C", 0.6592, 0.1588, 0.5644], ["C", 0.8297, 0.5002, 0.5641], ["C", 0.9922, 0.8286, 0.563], ["C", 0.9889, 0.332, 0.5636], ["Si", 0.1651, 0.6666, 0.523], ["Si", 0.3319, 0.0014, 0.5239], ["Si", 0.1664, 0.1668, 0.524], ["Si", 0.3323, 0.4986, 0.523], ["Si", 0.5007, 0.8345, 0.5233], ["Si", 0.501, 0.3335, 0.5243], ["Si", 0.6659, 0.6671, 0.5241], ["Si", 0.8332, 0.9995, 0.5241], ["Si", 0.6655, 0.1656, 0.5244], ["Si", 0.8323, 0.4996, 0.5244], ["Si", 0.9983, 0.8325, 0.5236], ["Si", 0.9968, 0.3323, 0.524], ["C", 0.1667, 0.5, 0.5105], ["C", 0.3333, 0.8333, 0.5105], ["C", 0.1667, 1.0, 0.5105], ["C", 0.3333, 0.3333, 0.5105], ["C", 0.5, 0.6667, 0.5105], ["C", 0.5, 0.1667, 0.5105], ["C", 0.6667, 0.5, 0.5105], ["C", 0.8333, 0.8333, 0.5105], ["C", 0.6667, 1.0, 0.5105], ["C", 0.8333, 0.3333, 0.5105], ["C", 0.0, 0.6667, 0.5105], ["C", 0.0, 0.1667, 0.5105], ["Si", 0.1667, 0.5, 0.4706], ["Si", 0.3333, 0.8333, 0.4706], ["Si", 0.1667, 1.0, 0.4706], ["Si", 0.3333, 0.3333, 0.4706], ["Si", 0.5, 0.6667, 0.4706], ["Si", 0.5, 0.1667, 0.4706], ["Si", 0.6667, 0.5, 0.4706], ["Si", 0.8333, 0.8333, 0.4706], ["Si", 0.6667, 1.0, 0.4706], ["Si", 0.8333, 0.3333, 0.4706], ["Si", 0.0, 0.6667, 0.4706], ["Si", 0.0, 0.1667, 0.4706], ["C", 0.1667, 0.6667, 0.4574], ["C", 0.3333, 0.0, 0.4574], ["C", 0.1667, 0.1667, 0.4574], ["C", 0.3333, 0.5, 0.4574], ["C", 0.5, 0.8333, 0.4574], ["C", 0.5, 0.3333, 0.4574], ["C", 0.6667, 0.6667, 0.4574], ["C", 0.8333, 0.0, 0.4574], ["C", 0.6667, 0.1667, 0.4574], ["C", 0.8333, 0.5, 0.4574], ["C", 0.0, 0.8333, 0.4574], ["C", 0.0, 0.3333, 0.4574], ["Si", 0.1667, 0.6667, 0.4176], ["Si", 0.3333, 0.0, 0.4176], ["Si", 0.1667, 0.1667, 0.4176], ["Si", 0.3333, 0.5, 0.4176], ["Si", 0.5, 0.8333, 0.4176], ["Si", 0.5, 0.3333, 0.4176], ["Si", 0.6667, 0.6667, 0.4176], ["Si", 0.8333, 0.0, 0.4176], ["Si", 0.6667, 0.1667, 0.4176], ["Si", 0.8333, 0.5, 0.4176], ["Si", 0.0, 0.8333, 0.4176], ["Si", 0.0, 0.3333, 0.4176], ["C", 1.0, 0.5, 0.4045], ["C", 0.1667, 0.8333, 0.4045], ["C", 0.0, 0.0, 0.4045], ["C", 0.1667, 0.3333, 0.4045], ["C", 0.3333, 0.6667, 0.4045], ["C", 0.3333, 0.1667, 0.4045], ["C", 0.5, 0.5, 0.4045], ["C", 0.6667, 0.8333, 0.4045], ["C", 0.5, 1.0, 0.4045], ["C", 0.6667, 0.3333, 0.4045], ["C", 0.8333, 0.6667, 0.4045], ["C", 0.8333, 0.1667, 0.4045], ["Si", 1.0, 0.5, 0.3647], ["Si", 0.1667, 0.8333, 0.3647], ["Si", 0.0, 0.0, 0.3647], ["Si", 0.1667, 0.3333, 0.3647], ["Si", 0.3333, 0.6667, 0.3647], ["Si", 0.3333, 0.1667, 0.3647], ["Si", 0.5, 0.5, 0.3647], ["Si", 0.6667, 0.8333, 0.3647], ["Si", 0.5, 1.0, 0.3647], ["Si", 0.6667, 0.3333, 0.3647], ["Si", 0.8333, 0.6667, 0.3647], ["Si", 0.8333, 0.1667, 0.3647], ["C", 0.1667, 0.6667, 0.3514], ["C", 0.3333, 0.0, 0.3514], ["C", 0.1667, 0.1667, 0.3514], ["C", 0.3333, 0.5, 0.3514], ["C", 0.5, 0.8333, 0.3514], ["C", 0.5, 0.3333, 0.3514], ["C", 0.6667, 0.6667, 0.3514], ["C", 0.8333, 0.0, 0.3514], ["C", 0.6667, 0.1667, 0.3514], ["C", 0.8333, 0.5, 0.3514], ["C", 0.0, 0.8333, 0.3514], ["C", 0.0, 0.3333, 0.3514], ["H", 0.1667, 0.6667, 0.3289], ["H", 0.3333, 0.0, 0.3289], ["H", 0.1667, 0.1667, 0.3289], ["H", 0.3333, 0.5, 0.3289], ["H", 0.5, 0.8333, 0.3289], ["H", 0.5, 0.3333, 0.3289], ["H", 0.6667, 0.6667, 0.3289], ["H", 0.8333, 0.0, 0.3289], ["H", 0.6667, 0.1667, 0.3289], ["H", 0.8333, 0.5, 0.3289], ["H", 0.0, 0.8333, 0.3289], ["H", 0.0, 0.3333, 0.3289], ["Si", 0.0128, 0.5006, 0.0013], ["Si", 0.1581, 0.8277, 0.9997], ["Si", 0.9958, 0.9992, 0.0002], ["Si", 0.1732, 0.3337, 0.9994], ["Si", 0.3384, 0.6864, 0.998], ["Si", 0.3351, 0.16, 0.9976], ["Si", 0.504, 0.5068, 0.9985], ["Si", 0.6683, 0.8386, 0.9992], ["Si", 0.509, 0.0085, 1.0], ["Si", 0.6859, 0.3453, 0.9964], ["Si", 0.8328, 0.6736, 0.0013], ["Si", 0.84, 0.1708, 0.0009], ["C", 0.1698, 0.6705, 0.0141], ["C", 0.3335, 0.996, 0.0123], ["C", 0.17, 0.1659, 0.0122], ["C", 0.3367, 0.508, 0.0109], ["C", 0.5064, 0.8414, 0.0134], ["C", 0.5051, 0.3362, 0.0099], ["C", 0.6655, 0.6703, 0.0132], ["C", 0.8328, 0.0015, 0.0138], ["C", 0.6741, 0.1753, 0.0129], ["C", 0.8444, 0.5089, 0.0126], ["C", 0.9993, 0.8365, 0.014], ["C", 0.0072, 0.3332, 0.014], ["Si", 0.1675, 0.6677, 0.0532], ["Si", 0.3331, 0.9991, 0.0524], ["Si", 0.1675, 0.1666, 0.0524], ["Si", 0.334, 0.5017, 0.0519], ["Si", 0.5011, 0.8346, 0.0528], ["Si", 0.501, 0.3337, 0.0514], ["Si", 0.6658, 0.6671, 0.053], ["Si", 0.8327, 0.9999, 0.0531], ["Si", 0.6678, 0.1685, 0.0526], ["Si", 0.835, 0.5012, 0.0526], ["Si", 0.0002, 0.8339, 0.0533], ["Si", 0.0014, 0.3331, 0.0534], ["C", 0.1667, 0.5, 0.0661], ["C", 0.3333, 0.8333, 0.0661], ["C", 0.1667, 1.0, 0.0661], ["C", 0.3333, 0.3333, 0.0661], ["C", 0.5, 0.6667, 0.0661], ["C", 0.5, 0.1667, 0.0661], ["C", 0.6667, 0.5, 0.0661], ["C", 0.8333, 0.8333, 0.0661], ["C", 0.6667, 1.0, 0.0661], ["C", 0.8333, 0.3333, 0.0661], ["C", 0.0, 0.6667, 0.0661], ["C", 0.0, 0.1667, 0.0661], ["Si", 0.1667, 0.5, 0.106], ["Si", 0.3333, 0.8333, 0.106], ["Si", 0.1667, 1.0, 0.106], ["Si", 0.3333, 0.3333, 0.106], ["Si", 0.5, 0.6667, 0.106], ["Si", 0.5, 0.1667, 0.106], ["Si", 0.6667, 0.5, 0.106], ["Si", 0.8333, 0.8333, 0.106], ["Si", 0.6667, 1.0, 0.106], ["Si", 0.8333, 0.3333, 0.106], ["Si", 0.0, 0.6667, 0.106], ["Si", 0.0, 0.1667, 0.106], ["C", 0.1667, 0.6667, 0.1192], ["C", 0.3333, 0.0, 0.1192], ["C", 0.1667, 0.1667, 0.1192], ["C", 0.3333, 0.5, 0.1192], ["C", 0.5, 0.8333, 0.1192], ["C", 0.5, 0.3333, 0.1192], ["C", 0.6667, 0.6667, 0.1192], ["C", 0.8333, 0.0, 0.1192], ["C", 0.6667, 0.1667, 0.1192], ["C", 0.8333, 0.5, 0.1192], ["C", 0.0, 0.8333, 0.1192], ["C", 0.0, 0.3333, 0.1192], ["Si", 0.1667, 0.6667, 0.1589], ["Si", 0.3333, 0.0, 0.1589], ["Si", 0.1667, 0.1667, 0.1589], ["Si", 0.3333, 0.5, 0.1589], ["Si", 0.5, 0.8333, 0.1589], ["Si", 0.5, 0.3333, 0.1589], ["Si", 0.6667, 0.6667, 0.1589], ["Si", 0.8333, 0.0, 0.1589], ["Si", 0.6667, 0.1667, 0.1589], ["Si", 0.8333, 0.5, 0.1589], ["Si", 0.0, 0.8333, 0.1589], ["Si", 0.0, 0.3333, 0.1589], ["C", 1.0, 0.5, 0.1721], ["C", 0.1667, 0.8333, 0.1721], ["C", 0.0, 0.0, 0.1721], ["C", 0.1667, 0.3333, 0.1721], ["C", 0.3333, 0.6667, 0.1721], ["C", 0.3333, 0.1667, 0.1721], ["C", 0.5, 0.5, 0.1721], ["C", 0.6667, 0.8333, 0.1721], ["C", 0.5, 1.0, 0.1721], ["C", 0.6667, 0.3333, 0.1721], ["C", 0.8333, 0.6667, 0.1721], ["C", 0.8333, 0.1667, 0.1721], ["Si", 1.0, 0.5, 0.2119], ["Si", 0.1667, 0.8333, 0.2119], ["Si", 0.0, 0.0, 0.2119], ["Si", 0.1667, 0.3333, 0.2119], ["Si", 0.3333, 0.6667, 0.2119], ["Si", 0.3333, 0.1667, 0.2119], ["Si", 0.5, 0.5, 0.2119], ["Si", 0.6667, 0.8333, 0.2119], ["Si", 0.5, 1.0, 0.2119], ["Si", 0.6667, 0.3333, 0.2119], ["Si", 0.8333, 0.6667, 0.2119], ["Si", 0.8333, 0.1667, 0.2119], ["C", 0.1667, 0.6667, 0.2252], ["C", 0.3333, 0.0, 0.2252], ["C", 0.1667, 0.1667, 0.2252], ["C", 0.3333, 0.5, 0.2252], ["C", 0.5, 0.8333, 0.2252], ["C", 0.5, 0.3333, 0.2252], ["C", 0.6667, 0.6667, 0.2252], ["C", 0.8333, 0.0, 0.2252], ["C", 0.6667, 0.1667, 0.2252], ["C", 0.8333, 0.5, 0.2252], ["C", 0.0, 0.8333, 0.2252], ["C", 0.0, 0.3333, 0.2252], ["H", 0.1667, 0.6667, 0.2477], ["H", 0.3333, 0.0, 0.2477], ["H", 0.1667, 0.1667, 0.2477], ["H", 0.3333, 0.5, 0.2477], ["H", 0.5, 0.8333, 0.2477], ["H", 0.5, 0.3333, 0.2477], ["H", 0.6667, 0.6667, 0.2477], ["H", 0.8333, 0.0, 0.2477], ["H", 0.6667, 0.1667, 0.2477], ["H", 0.8333, 0.5, 0.2477], ["H", 0.0, 0.8333, 0.2477], ["H", 0.0, 0.3333, 0.2477], ["O", 0.0166, 0.9958, 0.6105], ["O", 0.0638, 0.6777, 0.8506], ["N", 0.3336, 0.1356, 0.9617], ["Y", 0.901, 0.0097, 0.6441], ["O", 0.9026, 0.3783, 0.7304], ["O", 0.3712, 0.6898, 0.8492], ["Y", 0.7704, 0.7019, 0.7104], ["O", 0.1419, 0.5257, 0.9084], ["O", 0.9785, 0.476, 0.7897], ["Y", 0.3275, 0.9092, 0.9403], ["Y", 0.0829, 0.3882, 0.7586], ["Y", 0.5602, 0.3248, 0.6466], ["O", 0.7522, 0.36, 0.8492], ["O", 0.1817, 0.958, 0.9059], ["Y", 0.6922, 0.2494, 0.7043], ["O", 0.8116, 0.794, 0.6673], ["O", 0.2351, 0.3649, 0.7254], ["O", 0.2468, 0.6695, 0.7204], ["O", 0.1299, 0.1271, 0.6643], ["Y", 0.8726, 0.3322, 0.6379], ["O", 0.455, 0.4735, 0.6674], ["O", 0.2972, 0.5468, 0.7784], ["N", 0.7207, 0.373, 0.961], ["O", 0.6803, 0.0353, 0.8483], ["N", 0.5333, 0.9909, 0.7303], ["Y", 0.5186, 0.3287, 0.9437], ["Y", 0.4466, 0.4594, 0.7634], ["O", 0.7689, 0.913, 0.9029], ["Y", 0.9362, 0.1215, 0.8765], ["O", 0.5066, 0.9592, 0.9052], ["N", 0.8186, 0.4577, 0.6744], ["N", 0.4703, 0.1035, 0.669], ["O", 0.3304, 0.8389, 0.7924], ["O", 0.4808, 0.4939, 0.6111], ["Y", 0.1853, 0.6235, 0.8197], ["N", 0.0641, 0.3798, 0.8461], ["Y", 0.0327, 0.8847, 0.7559], ["Y", 0.3341, 0.5522, 0.9414], ["Y", 0.5837, 0.9848, 0.6434], ["Y", 0.4418, 0.1356, 0.7597], ["N", 0.3427, 0.7232, 0.9632], ["N", 0.1464, 0.2464, 0.9027], ["N", 0.0078, 0.5216, 0.6144], ["O", 0.5265, 0.0234, 0.9654], ["O", 0.8299, 0.1429, 0.6127], ["N", 0.065, 0.0353, 0.8506], ["Y", 0.0096, 0.3262, 0.9347], ["Y", 0.5002, 0.0039, 0.82], ["O", 0.1324, 0.7834, 0.6737], ["O", 0.7782, 0.1065, 0.6741], ["Y", 0.2878, 0.1585, 0.8763], ["O", 0.853, 0.1746, 0.9665], ["O", 0.5103, 0.521, 0.9624], ["O", 0.4385, 0.1199, 0.8473], ["Y", 0.6798, 0.9284, 0.7097], ["Y", 0.6928, 0.031, 0.9371], ["Y", 0.2614, 0.9977, 0.6391], ["Y", 0.9638, 0.6675, 0.6393], ["O", 0.7995, 0.6632, 0.6116], ["O", 0.9154, 0.6606, 0.7381], ["O", 0.4435, 0.9725, 0.6107], ["Y", 0.7804, 0.4466, 0.7664], ["N", 0.3459, 0.2476, 0.7866], ["Y", 0.5396, 0.3367, 0.8219], ["Y", 0.275, 0.3246, 0.6378], ["Y", 0.9557, 0.4689, 0.8752], ["O", 0.8208, 0.6843, 0.9668], ["O", 0.5934, 0.3335, 0.7354], ["N", 0.6868, 0.3163, 0.6141], ["N", 0.3459, 0.1944, 0.6149], ["O", 0.1809, 0.3282, 0.9642], ["Y", 0.1337, 0.1313, 0.7102], ["O", 0.8651, 0.6586, 0.9062], ["N", 0.6286, 0.2076, 0.794], ["O", 0.974, 0.9874, 0.9663], ["Y", 0.7103, 0.7225, 0.9309], ["N", 0.9098, 0.9351, 0.726], ["Y", 0.1426, 0.097, 0.9386], ["Y", 0.164, 0.2203, 0.817], ["O", 0.3542, 0.3492, 0.8473], ["O", 0.6695, 0.8439, 0.9641], ["Y", 0.8541, 0.2704, 0.8164], ["Y", 0.6189, 0.6718, 0.64], ["Y", 0.2685, 0.4651, 0.8741], ["O", 0.4936, 0.2621, 0.9009], ["O", 0.135, 0.3362, 0.6102], ["Y", 0.3346, 0.9201, 0.7014], ["O", 0.6407, 0.5093, 0.7882], ["N", 0.6591, 0.8546, 0.615], ["O", 0.491, 0.6314, 0.9052], ["O", 0.5153, 0.7955, 0.6736], ["Y", 0.0168, 0.8236, 0.8741], ["Y", 0.3825, 0.5783, 0.6988], ["Y", 0.4019, 0.7648, 0.7562], ["O", 0.0351, 0.4924, 0.9671], ["Y", 0.0132, 0.5855, 0.7055], ["O", 0.125, 0.8042, 0.9653], ["Y", 0.9253, 0.5884, 0.9457], ["Y", 0.6228, 0.1835, 0.8807], ["N", 0.8335, 0.2381, 0.9027], ["Y", 0.5519, 0.8254, 0.8775], ["N", 0.5572, 0.6828, 0.7291], ["O", 0.143, 0.8233, 0.6103], ["O", 0.9969, 0.2162, 0.7883], ["N", 0.2274, 0.0063, 0.7312]]}, "structure_after_r2scan": {"lattice_angstrom": [[9.228, 5.328, 0.0], [-9.228, 5.328, 0.0], [0.0, 0.0, 47.529]], "sites_fractional": [["Si", 0.9979, 0.501, 0.5786], ["Si", 0.159, 0.8303, 0.5762], ["Si", 0.0011, 0.9967, 0.5761], ["Si", 0.1523, 0.3276, 0.5769], ["Si", 0.3298, 0.6642, 0.5693], ["Si", 0.3365, 0.1706, 0.5785], ["Si", 0.4943, 0.495, 0.5763], ["Si", 0.6659, 0.8328, 0.579], ["Si", 0.4869, 0.9933, 0.5769], ["Si", 0.6705, 0.3286, 0.5794], ["Si", 0.8233, 0.6608, 0.5768], ["Si", 0.8258, 0.1542, 0.5776], ["C", 0.164, 0.6659, 0.5632], ["C", 0.3259, 0.9986, 0.5636], ["C", 0.1669, 0.1678, 0.564], ["C", 0.3254, 0.4941, 0.5636], ["C", 0.4981, 0.8318, 0.5638], ["C", 0.5028, 0.3328, 0.5643], ["C", 0.6592, 0.6641, 0.5638], ["C", 0.8323, 0.995, 0.5636], ["C", 0.66, 0.1575, 0.5646], ["C", 0.8311, 0.4983, 0.564], ["C", 0.9931, 0.8271, 0.5631], ["C", 0.9895, 0.3288, 0.5641], ["Si", 0.1654, 0.6665, 0.5229], ["Si", 0.332, 0.0007, 0.5239], ["Si", 0.1669, 0.1669, 0.5241], ["Si", 0.3319, 0.4983, 0.5229], ["Si", 0.5007, 0.8338, 0.5232], ["Si", 0.5015, 0.3332, 0.5243], ["Si", 0.666, 0.6664, 0.524], ["Si", 0.8332, 0.9989, 0.524], ["Si", 0.6655, 0.1654, 0.5244], ["Si", 0.8324, 0.499, 0.5244], ["Si", 0.9985, 0.8322, 0.5236], ["Si", 0.9969, 0.3317, 0.5242], ["C", 0.1667, 0.5, 0.5105], ["C", 0.3333, 0.8333, 0.5105], ["C", 0.1667, 1.0, 0.5105], ["C", 0.3333, 0.3333, 0.5105], ["C", 0.5, 0.6667, 0.5105], ["C", 0.5, 0.1667, 0.5105], ["C", 0.6667, 0.5, 0.5105], ["C", 0.8333, 0.8333, 0.5105], ["C", 0.6667, 1.0, 0.5105], ["C", 0.8333, 0.3333, 0.5105], ["C", 0.0, 0.6667, 0.5105], ["C", 0.0, 0.1667, 0.5105], ["Si", 0.1667, 0.5, 0.4706], ["Si", 0.3333, 0.8333, 0.4706], ["Si", 0.1667, 1.0, 0.4706], ["Si", 0.3333, 0.3333, 0.4706], ["Si", 0.5, 0.6667, 0.4706], ["Si", 0.5, 0.1667, 0.4706], ["Si", 0.6667, 0.5, 0.4706], ["Si", 0.8333, 0.8333, 0.4706], ["Si", 0.6667, 1.0, 0.4706], ["Si", 0.8333, 0.3333, 0.4706], ["Si", 0.0, 0.6667, 0.4706], ["Si", 0.0, 0.1667, 0.4706], ["C", 0.1667, 0.6667, 0.4574], ["C", 0.3333, 0.0, 0.4574], ["C", 0.1667, 0.1667, 0.4574], ["C", 0.3333, 0.5, 0.4574], ["C", 0.5, 0.8333, 0.4574], ["C", 0.5, 0.3333, 0.4574], ["C", 0.6667, 0.6667, 0.4574], ["C", 0.8333, 0.0, 0.4574], ["C", 0.6667, 0.1667, 0.4574], ["C", 0.8333, 0.5, 0.4574], ["C", 0.0, 0.8333, 0.4574], ["C", 0.0, 0.3333, 0.4574], ["Si", 0.1667, 0.6667, 0.4176], ["Si", 0.3333, 0.0, 0.4176], ["Si", 0.1667, 0.1667, 0.4176], ["Si", 0.3333, 0.5, 0.4176], ["Si", 0.5, 0.8333, 0.4176], ["Si", 0.5, 0.3333, 0.4176], ["Si", 0.6667, 0.6667, 0.4176], ["Si", 0.8333, 0.0, 0.4176], ["Si", 0.6667, 0.1667, 0.4176], ["Si", 0.8333, 0.5, 0.4176], ["Si", 0.0, 0.8333, 0.4176], ["Si", 0.0, 0.3333, 0.4176], ["C", 1.0, 0.5, 0.4045], ["C", 0.1667, 0.8333, 0.4045], ["C", 0.0, 0.0, 0.4045], ["C", 0.1667, 0.3333, 0.4045], ["C", 0.3333, 0.6667, 0.4045], ["C", 0.3333, 0.1667, 0.4045], ["C", 0.5, 0.5, 0.4045], ["C", 0.6667, 0.8333, 0.4045], ["C", 0.5, 1.0, 0.4045], ["C", 0.6667, 0.3333, 0.4045], ["C", 0.8333, 0.6667, 0.4045], ["C", 0.8333, 0.1667, 0.4045], ["Si", 1.0, 0.5, 0.3647], ["Si", 0.1667, 0.8333, 0.3647], ["Si", 0.0, 0.0, 0.3647], ["Si", 0.1667, 0.3333, 0.3647], ["Si", 0.3333, 0.6667, 0.3647], ["Si", 0.3333, 0.1667, 0.3647], ["Si", 0.5, 0.5, 0.3647], ["Si", 0.6667, 0.8333, 0.3647], ["Si", 0.5, 1.0, 0.3647], ["Si", 0.6667, 0.3333, 0.3647], ["Si", 0.8333, 0.6667, 0.3647], ["Si", 0.8333, 0.1667, 0.3647], ["C", 0.1667, 0.6667, 0.3514], ["C", 0.3333, 0.0, 0.3514], ["C", 0.1667, 0.1667, 0.3514], ["C", 0.3333, 0.5, 0.3514], ["C", 0.5, 0.8333, 0.3514], ["C", 0.5, 0.3333, 0.3514], ["C", 0.6667, 0.6667, 0.3514], ["C", 0.8333, 0.0, 0.3514], ["C", 0.6667, 0.1667, 0.3514], ["C", 0.8333, 0.5, 0.3514], ["C", 0.0, 0.8333, 0.3514], ["C", 0.0, 0.3333, 0.3514], ["H", 0.1667, 0.6667, 0.3289], ["H", 0.3333, 0.0, 0.3289], ["H", 0.1667, 0.1667, 0.3289], ["H", 0.3333, 0.5, 0.3289], ["H", 0.5, 0.8333, 0.3289], ["H", 0.5, 0.3333, 0.3289], ["H", 0.6667, 0.6667, 0.3289], ["H", 0.8333, 0.0, 0.3289], ["H", 0.6667, 0.1667, 0.3289], ["H", 0.8333, 0.5, 0.3289], ["H", 0.0, 0.8333, 0.3289], ["H", 0.0, 0.3333, 0.3289], ["Si", 0.0122, 0.4968, 0.0005], ["Si", 0.1625, 0.8316, 0.9994], ["Si", 0.9975, 0.0046, 0.0005], ["Si", 0.1762, 0.3351, 0.0008], ["Si", 0.3385, 0.6809, 0.9986], ["Si", 0.3335, 0.1598, 0.998], ["Si", 0.5052, 0.5039, 0.999], ["Si", 0.6694, 0.8346, 0.9999], ["Si", 0.5086, 0.0056, 0.9999], ["Si", 0.6765, 0.3401, 0.9969], ["Si", 0.8375, 0.6728, 0.0009], ["Si", 0.8373, 0.1694, 0.0013], ["C", 0.1688, 0.6691, 0.0132], ["C", 0.3355, 0.9966, 0.0124], ["C", 0.1706, 0.1665, 0.0131], ["C", 0.3397, 0.5081, 0.012], ["C", 0.5064, 0.8387, 0.0133], ["C", 0.5028, 0.3342, 0.0109], ["C", 0.669, 0.6679, 0.0131], ["C", 0.8322, 0.0009, 0.014], ["C", 0.6718, 0.1732, 0.0129], ["C", 0.8428, 0.5048, 0.0119], ["C", 0.0016, 0.8387, 0.0134], ["C", 0.0068, 0.3316, 0.0141], ["Si", 0.1671, 0.6673, 0.0528], ["Si", 0.3335, 0.999, 0.0524], ["Si", 0.1675, 0.1664, 0.0528], ["Si", 0.3348, 0.5019, 0.0524], ["Si", 0.501, 0.8342, 0.0528], ["Si", 0.5003, 0.3331, 0.0518], ["Si", 0.6665, 0.6667, 0.053], ["Si", 0.8326, 0.9998, 0.0533], ["Si", 0.6671, 0.168, 0.0527], ["Si", 0.8351, 0.5006, 0.0523], ["Si", 0.0005, 0.8344, 0.053], ["Si", 0.0012, 0.3329, 0.0534], ["C", 0.1667, 0.5, 0.0661], ["C", 0.3333, 0.8333, 0.0661], ["C", 0.1667, 1.0, 0.0661], ["C", 0.3333, 0.3333, 0.0661], ["C", 0.5, 0.6667, 0.0661], ["C", 0.5, 0.1667, 0.0661], ["C", 0.6667, 0.5, 0.0661], ["C", 0.8333, 0.8333, 0.0661], ["C", 0.6667, 1.0, 0.0661], ["C", 0.8333, 0.3333, 0.0661], ["C", 0.0, 0.6667, 0.0661], ["C", 0.0, 0.1667, 0.0661], ["Si", 0.1667, 0.5, 0.106], ["Si", 0.3333, 0.8333, 0.106], ["Si", 0.1667, 1.0, 0.106], ["Si", 0.3333, 0.3333, 0.106], ["Si", 0.5, 0.6667, 0.106], ["Si", 0.5, 0.1667, 0.106], ["Si", 0.6667, 0.5, 0.106], ["Si", 0.8333, 0.8333, 0.106], ["Si", 0.6667, 1.0, 0.106], ["Si", 0.8333, 0.3333, 0.106], ["Si", 0.0, 0.6667, 0.106], ["Si", 0.0, 0.1667, 0.106], ["C", 0.1667, 0.6667, 0.1192], ["C", 0.3333, 0.0, 0.1192], ["C", 0.1667, 0.1667, 0.1192], ["C", 0.3333, 0.5, 0.1192], ["C", 0.5, 0.8333, 0.1192], ["C", 0.5, 0.3333, 0.1192], ["C", 0.6667, 0.6667, 0.1192], ["C", 0.8333, 0.0, 0.1192], ["C", 0.6667, 0.1667, 0.1192], ["C", 0.8333, 0.5, 0.1192], ["C", 0.0, 0.8333, 0.1192], ["C", 0.0, 0.3333, 0.1192], ["Si", 0.1667, 0.6667, 0.1589], ["Si", 0.3333, 0.0, 0.1589], ["Si", 0.1667, 0.1667, 0.1589], ["Si", 0.3333, 0.5, 0.1589], ["Si", 0.5, 0.8333, 0.1589], ["Si", 0.5, 0.3333, 0.1589], ["Si", 0.6667, 0.6667, 0.1589], ["Si", 0.8333, 0.0, 0.1589], ["Si", 0.6667, 0.1667, 0.1589], ["Si", 0.8333, 0.5, 0.1589], ["Si", 0.0, 0.8333, 0.1589], ["Si", 0.0, 0.3333, 0.1589], ["C", 1.0, 0.5, 0.1721], ["C", 0.1667, 0.8333, 0.1721], ["C", 0.0, 0.0, 0.1721], ["C", 0.1667, 0.3333, 0.1721], ["C", 0.3333, 0.6667, 0.1721], ["C", 0.3333, 0.1667, 0.1721], ["C", 0.5, 0.5, 0.1721], ["C", 0.6667, 0.8333, 0.1721], ["C", 0.5, 1.0, 0.1721], ["C", 0.6667, 0.3333, 0.1721], ["C", 0.8333, 0.6667, 0.1721], ["C", 0.8333, 0.1667, 0.1721], ["Si", 1.0, 0.5, 0.2119], ["Si", 0.1667, 0.8333, 0.2119], ["Si", 0.0, 0.0, 0.2119], ["Si", 0.1667, 0.3333, 0.2119], ["Si", 0.3333, 0.6667, 0.2119], ["Si", 0.3333, 0.1667, 0.2119], ["Si", 0.5, 0.5, 0.2119], ["Si", 0.6667, 0.8333, 0.2119], ["Si", 0.5, 1.0, 0.2119], ["Si", 0.6667, 0.3333, 0.2119], ["Si", 0.8333, 0.6667, 0.2119], ["Si", 0.8333, 0.1667, 0.2119], ["C", 0.1667, 0.6667, 0.2252], ["C", 0.3333, 0.0, 0.2252], ["C", 0.1667, 0.1667, 0.2252], ["C", 0.3333, 0.5, 0.2252], ["C", 0.5, 0.8333, 0.2252], ["C", 0.5, 0.3333, 0.2252], ["C", 0.6667, 0.6667, 0.2252], ["C", 0.8333, 0.0, 0.2252], ["C", 0.6667, 0.1667, 0.2252], ["C", 0.8333, 0.5, 0.2252], ["C", 0.0, 0.8333, 0.2252], ["C", 0.0, 0.3333, 0.2252], ["H", 0.1667, 0.6667, 0.2477], ["H", 0.3333, 0.0, 0.2477], ["H", 0.1667, 0.1667, 0.2477], ["H", 0.3333, 0.5, 0.2477], ["H", 0.5, 0.8333, 0.2477], ["H", 0.5, 0.3333, 0.2477], ["H", 0.6667, 0.6667, 0.2477], ["H", 0.8333, 0.0, 0.2477], ["H", 0.6667, 0.1667, 0.2477], ["H", 0.8333, 0.5, 0.2477], ["H", 0.0, 0.8333, 0.2477], ["H", 0.0, 0.3333, 0.2477], ["O", 0.0168, 0.9948, 0.61], ["O", 0.0737, 0.6322, 0.8502], ["N", 0.3261, 0.1353, 0.9622], ["Y", 0.9106, 0.9927, 0.6455], ["O", 0.9144, 0.3444, 0.7302], ["O", 0.3794, 0.6431, 0.8495], ["Y", 0.7831, 0.6676, 0.709], ["O", 0.154, 0.4787, 0.9076], ["O", 0.9884, 0.4336, 0.7896], ["Y", 0.3366, 0.881, 0.939], ["Y", 0.0921, 0.3471, 0.7581], ["Y", 0.5772, 0.3142, 0.6506], ["O", 0.7647, 0.3199, 0.8489], ["O", 0.1859, 0.9008, 0.903], ["Y", 0.7041, 0.2142, 0.7044], ["O", 0.8192, 0.7696, 0.6667], ["O", 0.248, 0.3261, 0.7249], ["O", 0.2563, 0.6329, 0.7202], ["O", 0.1423, 0.1032, 0.6641], ["Y", 0.8851, 0.3288, 0.636], ["O", 0.4699, 0.4475, 0.667], ["O", 0.3082, 0.5041, 0.7776], ["N", 0.6956, 0.3604, 0.961], ["O", 0.6878, 0.9938, 0.8484], ["N", 0.5422, 0.9513, 0.7305], ["Y", 0.4983, 0.3123, 0.9405], ["Y", 0.4548, 0.4122, 0.7628], ["O", 0.7702, 0.8836, 0.9038], ["Y", 0.9434, 0.0798, 0.8775], ["O", 0.5136, 0.9239, 0.9048], ["N", 0.8203, 0.4312, 0.6755], ["N", 0.4851, 0.0836, 0.6706], ["O", 0.3434, 0.7952, 0.7925], ["O", 0.4717, 0.4885, 0.6106], ["Y", 0.198, 0.5809, 0.8198], ["N", 0.0744, 0.3317, 0.8462], ["Y", 0.0405, 0.8486, 0.7555], ["Y", 0.3347, 0.5389, 0.9418], ["Y", 0.5979, 0.9716, 0.6423], ["Y", 0.4518, 0.0916, 0.7599], ["N", 0.3431, 0.7103, 0.9632], ["N", 0.1524, 0.1919, 0.9037], ["N", 0.0138, 0.5212, 0.6139], ["O", 0.5255, 0.0131, 0.965], ["O", 0.8226, 0.1319, 0.6128], ["N", 0.0667, 0.9905, 0.8502], ["Y", 0.0199, 0.2849, 0.9365], ["Y", 0.5115, 0.9627, 0.8199], ["O", 0.1352, 0.7515, 0.6753], ["O", 0.7864, 0.0776, 0.6753], ["Y", 0.2897, 0.1077, 0.8763], ["O", 0.843, 0.1708, 0.9669], ["O", 0.513, 0.515, 0.9631], ["O", 0.4478, 0.077, 0.8468], ["Y", 0.6887, 0.8925, 0.7089], ["Y", 0.695, 0.0106, 0.9382], ["Y", 0.2834, 0.9909, 0.6389], ["Y", 0.9715, 0.6645, 0.6393], ["O", 0.8051, 0.6586, 0.6115], ["O", 0.9225, 0.6247, 0.7382], ["O", 0.4532, 0.9683, 0.611], ["Y", 0.7892, 0.406, 0.7668], ["N", 0.3556, 0.2051, 0.7867], ["Y", 0.5452, 0.2933, 0.8217], ["Y", 0.2808, 0.3085, 0.637], ["Y", 0.9703, 0.423, 0.8751], ["O", 0.8369, 0.683, 0.9661], ["O", 0.6009, 0.291, 0.7365], ["N", 0.6947, 0.3197, 0.6147], ["N", 0.3541, 0.1841, 0.6149], ["O", 0.1944, 0.3396, 0.9663], ["Y", 0.1496, 0.0934, 0.7098], ["O", 0.858, 0.6336, 0.9056], ["N", 0.6394, 0.1666, 0.794], ["O", 0.9803, 0.011, 0.9663], ["Y", 0.706, 0.6976, 0.9325], ["N", 0.9244, 0.9031, 0.7249], ["Y", 0.131, 0.0191, 0.9383], ["Y", 0.1706, 0.1778, 0.8175], ["O", 0.3609, 0.3025, 0.8475], ["O", 0.6728, 0.8316, 0.9648], ["Y", 0.8646, 0.2293, 0.8162], ["Y", 0.6223, 0.6574, 0.6389], ["Y", 0.2835, 0.4217, 0.8753], ["O", 0.4926, 0.2122, 0.901], ["O", 0.1353, 0.3282, 0.6113], ["Y", 0.3468, 0.8836, 0.7006], ["O", 0.6487, 0.4677, 0.7885], ["N", 0.663, 0.8424, 0.6149], ["O", 0.4926, 0.5922, 0.9051], ["O", 0.5224, 0.7686, 0.6734], ["Y", 0.0164, 0.7745, 0.8725], ["Y", 0.3928, 0.5432, 0.6987], ["Y", 0.4127, 0.7238, 0.756], ["O", 0.0291, 0.4791, 0.966], ["Y", 0.0232, 0.5543, 0.7056], ["O", 0.1407, 0.823, 0.9645], ["Y", 0.8965, 0.5438, 0.945], ["Y", 0.6309, 0.1473, 0.8803], ["N", 0.8442, 0.2061, 0.9028], ["Y", 0.5594, 0.7895, 0.8779], ["N", 0.5705, 0.6461, 0.7282], ["O", 0.1457, 0.8214, 0.6106], ["O", 0.0075, 0.1759, 0.788], ["N", 0.238, 0.964, 0.7314]]}, "definitions": "The barrier for holes is the channel's valence edge less the insulator's, and that for electrons is the insulator's conduction edge less the channel's. By our own rule, the glass's valence edge passes over one filled level for every 20 anions, which in oxides usually puts it 0.2 to 0.7 eV under the highest, and with nitrogen can put it further. Its conduction edge passes over up to as many empty levels that are spread over fewer than ten atoms.", "run_times": ["r²SCAN and HSE06 on the channel's crystal (8 atoms): 8 s on 16 vCPUs (Intel Xeon).", "melt, quench and vibrations of the glass with PET-MAD, 6 runs (99 atoms): 997 to 1,136 s each on 4 vCPUs (Intel Xeon).", "r²SCAN relaxation of the glass in the DFT code, 6 runs (99 atoms): 90 to 743 s each on 16 vCPUs (AMD EPYC).", "levels of the glass in the DFT code, once with HSE06 and twice with dielectric-dependent PBE0, 6 runs (99 atoms): 201 to 365 s each on 16 vCPUs (AMD EPYC).", "melt and quench of the insulator on the channel with PET-MAD, 10 runs (273 atoms): 722 to 1,572 s each on 16 vCPUs (AMD EPYC, Intel Xeon).", "r²SCAN relaxation of the stack in the DFT code, 10 runs (369 atoms): 223 to 718 s each on 16 vCPUs (AMD EPYC, Intel Xeon)."]}